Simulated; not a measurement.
{"formula": "LaSeF", "space_group": "P6_3/mmc", "property": "point defect", "of": {"defect": "interstitial H"}, "method": {"name": "HSE06 supercell at one k-point, with the atoms held where r²SCAN left them after a search in PBEsol, and corrected for its size", "program": "VASP 6.6.1, with our DFT code for the band gap and the permittivities, and pydefect 0.10.1 for the correction", "known_error": "Hydrogen's levels were 0.09 eV from measured ones on average in eight semiconductors."}, "notes": ["Charges from +1 to −1 were calculated, in a supercell of 48 atoms whose images lie 11.0 Å apart. There, at one mean-value k-point, away from Γ, VASP relaxed eleven defect structures with PBEsol, and then, with r²SCAN, the best at each charge that the defect held. A relaxation stops, often at its first step in the second functional, once it is predicted to gain under 4 meV more in the first or 8 meV in the second, and that gain is counted. One that runs out of steps may have up to 50 meV left. The size correction (after Kumagai and Oba) uses a static permittivity of 18 to 21 by axis.", "Only its likeliest places were calculated, so a lower one may have been missed. Only the nearest neighbours are listed, so longer bonds may be left out.", "The remaining notes are on the crystal's structure and ground state.", "The gap in r²SCAN is typically 20 to 30% too narrow, by our tests."], "caution": "Some of these results are doubtful; see the notes after them.", "structure": {"cell": {"a": 4.223, "c": 8.247}, "sites": [["La", "2c", "1/3", "2/3", 0.25], ["Se", "2a", 0, 0, 0], ["F", "2d", "1/3", "2/3", 0.75]], "relaxed_in": "r²SCAN", "starting_structure": "a calculated one from the Materials Project"}, "values": {"host_band_gap_eV": 2.63, "stable_charges": [1, -1], "transition_levels": [{"charges": "+1/-1", "above_valence_band_eV": 2.09, "below_conduction_band_eV": 0.54}]}, "ground_state": {"method": "r²SCAN", "program": "our DFT code", "energy_above_hull_meV_per_atom": 0, "magnetic_order": "none"}, "notes_on_the_results": {"notes": ["VASP then ran HSE06 on four of the defect's structures and on the perfect cell, with the atoms held. Those are the states that were stable in r²SCAN or might become so, and the hybrid hasn't tested any other charge. The valence-band top is the perfect cell's highest level, moved by r²SCAN's step from its k-point to the true top, and the gap of 2.6 eV is HSE06's by our DFT code.", "As the Fermi level rises through the gap, the defect's charge goes from +1 to −1. (+1/−1) lies 2.09 eV above the valence-band top and 0.54 eV below the conduction-band bottom. It takes more than one electron at once (negative U), and there the charge 0 lies 0.52 eV higher by a hydrogen-like estimate.", "Counting from the valence-band top, the study from r²SCAN's energies, in the same gap, has (+1/−1) at 1.98 eV.", "At a charge of +1, it has 1 Se at 1.53 Å. At a charge of −1, it has 3 La at 2.31 Å, 2 Se at 2.36 Å and 3 F at 2.45 Å.", "Much of the conduction-band bottom lies on La, whose 4f levels r²SCAN misplaces, so the defect's levels are less sure than usual.", "HSE06 often makes so wide a gap too narrow, by a few tenths of an eV or, in the widest, by over 2 eV, so levels may lie further from one edge or both than is given, and one just inside the true gap may be missed.", "The remaining notes are on the crystal's structure and ground state.", "Only estimates put some other structures of this formula higher, so one may still be lower. They rest partly on a stored DFT result in our DFT code's r²SCAN+D4, shifted by a fit to the scale of our DFT code's r²SCAN, and partly on structures that a learned potential relaxed, and DFT didn't."]}, "run_times": {"this_property": ["Our DFT code, r²SCAN single point (6 atoms, 108 k-points): 6 s on 4 vCPUs (AMD EPYC).", "Our DFT code, HSE06 single point (6 atoms, 108 k-points): 20 s on 16 vCPUs (AMD EPYC).", "Our DFT code, r²SCAN single point with band energies (6 atoms, 196 k-points, bands at 4 k-points): 6 s on 4 vCPUs (AMD EPYC).", "Our DFT code, r²SCAN DFPT Γ-point phonons, permittivity and Born charges with their ground state (6 atoms, 196 k-points, further k-points of its own for the field's response): 24 s on 16 vCPUs (AMD EPYC).", "pydefect, finite-size charge corrections, 17 runs: 1 to 4 s each on 4 vCPUs, summing to 41 s.", "Its runs, timed or not, include those on the perfect crystal, and the semilocal search for the defect's structures."]}}